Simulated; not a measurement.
{"formula": "Hf2ZrPd4Sb4", "space_group": "I-42m", "property": "lattice thermal conductivity", "of": {"temperature_K": 300}, "method": {"name": "the phonons' Boltzmann equation with three-phonon, four-phonon and isotope scattering, and wave-like tunnelling between branches, on forces from r²SCAN", "program": "The DFT code, phono3py 4.13 and FourPhonon 1.3, with our own scripts for the force constants", "known_error": "In our test of r²SCAN near 300 K on 44 crystals that are bonded in three dimensions, it lay typically 13% above single crystals' measured values and 50% above polycrystals', and one in ten was off by a factor of 2."}, "notes": ["Hf and Zr are ordered here on sites with like surroundings, over which a real sample may mix them at random. The conductivity is the ordered model's. Scattering by disorder is left out, so the disordered alloy's may be several times lower, above all where it mixes unlike masses.", "The conductivity is a mean over directions, for the perfect lattice as it is at 0 K, whether or not that survives to this temperature.", "The force constants were fitted to the forces in 126 randomly displaced supercells, with Born charges found by perturbation theory with r²SCAN.", "The strongest bonds set the cubic forces' share, which says little of a loosely held atom.", "The carriers' medians are weighted by the heat that each mode carries, and that of the free path needn't be the product of the other two. These medians follow whichever modes still carry the heat, so more scattering can raise them.", "Branches are counted from the lowest at each wavevector.", "The phonons' mesh has 810 wavevectors, and a listed mode's share of the heat is that of all its equivalent wavevectors together. The modes nearest Γ also stand for the longer waves that the mesh misses, so their shares, and those of the lowest frequencies, depend on the mesh.", "Tunnelling between branches is in the conductivity, and is left out of the shares of the heat and of the medians.", "The grains' walls are taken to scatter every phonon. The values by axis within one grain include tunnelling.", "An element's sites are numbered in the order in which the structure lists them.", "Wavevectors q are in the reciprocal axes of the conventional cell.", "The values leave out spin–orbit coupling."], "caution": "The crystal's structure or ground state is in some doubt; see the notes after the results.", "structure": {"cell": {"a": 6.336, "c": 12.452}, "sites": [["Hf", "4d", 0, 0.5, 0.25], ["Zr", "2a", 0, 0, 0], ["Pd", "8i", 0.2407, 0.2407, 0.13], ["Sb", "4c", 0, 0.5, 0], ["Sb", "4e", 0, 0, 0.2606]], "relaxed_in": "r²SCAN", "starting_structure": "a calculated one from the Open Quantum Materials Database"}, "values": {"conductivity_W_per_m_K": 7.2, "conductivity_by_axis_W_per_m_K": {"a": 7.4, "b": 7.4, "c": 6.7}, "isotopically_pure_conductivity_W_per_m_K": 7.2, "conductivity_in_100_nm_grains_W_per_m_K": 3.7, "conductivity_by_axis_within_one_100_nm_grain_W_per_m_K": {"a": 3.9, "b": 3.9, "c": 3.2}, "frequency_below_which_heat_is_carried_in_100_nm_grains_cm-1": {"50%": 54, "90%": 122}, "percent_of_heat_by_the_lowest_three_branches_in_100_nm_grains": 69, "lattice_thermal_diffusivity_mm2_per_s": 4.1, "isochoric_heat_capacity_MJ_per_m3_K": 1.75, "heat_carriers": {"median_free_path_nm": 90, "median_speed_km_per_s": 2.2, "median_lifetime_ps": 35, "percent_of_heat_capacity_that_carries_half_the_heat": 0.87}, "frequency_below_which_heat_is_carried_cm-1": {"50%": 41, "90%": 94}, "percent_of_heat_by_frequency_cm-1": {"0 to 20": 15, "20 to 40": 34, "40 to 60": 25, "60 to 80": 11, "80 to 100": 7, "100 to 120": 2, "120 to 140": 2, "over 140": 3}, "percent_of_heat_by_branch": {"1": 27, "2": 28, "3": 29, "4": 2, "5": 2, "6": 2, "7 to 33": 10}, "modes_that_carry_the_most_heat": [{"branch": 3, "at": "q = (1/9, 0, 1/5)", "equivalent_wavevectors": 8, "frequency_cm-1": 35, "speed_km_per_s": 4.2, "lifetime_ps": 76, "percent_of_heat": 4.9}, {"branch": 3, "at": "q = (1/9, 0, 0)", "equivalent_wavevectors": 4, "frequency_cm-1": 25, "speed_km_per_s": 4.1, "lifetime_ps": 110, "percent_of_heat": 4.3}, {"branch": 1, "at": "q = (1/9, 0, 0)", "equivalent_wavevectors": 4, "frequency_cm-1": 14, "speed_km_per_s": 2.4, "lifetime_ps": 220, "percent_of_heat": 2.7}, {"branch": 3, "at": "q = (0, 0, 1/5)", "equivalent_wavevectors": 2, "frequency_cm-1": 23, "speed_km_per_s": 4.2, "lifetime_ps": 150, "percent_of_heat": 2.5}, {"branch": 2, "at": "q = (1/9, 0, 1/5)", "equivalent_wavevectors": 8, "frequency_cm-1": 20, "speed_km_per_s": 2.4, "lifetime_ps": 120, "percent_of_heat": 2.5}, {"branch": 1, "at": "q = (1/9, 0, 1/5)", "equivalent_wavevectors": 8, "frequency_cm-1": 16, "speed_km_per_s": 2.0, "lifetime_ps": 160, "percent_of_heat": 2.3}, {"branch": 2, "at": "q = (1/9, 0, 0)", "equivalent_wavevectors": 4, "frequency_cm-1": 15, "speed_km_per_s": 2.5, "lifetime_ps": 170, "percent_of_heat": 2.3}, {"branch": 3, "at": "q = (1/9, 1/9, 1/5)", "equivalent_wavevectors": 8, "frequency_cm-1": 44, "speed_km_per_s": 4.2, "lifetime_ps": 38, "percent_of_heat": 2.2}], "heat_capacity_weighted_anharmonic_linewidth_percent_of_frequency": 0.59, "cubic_forces_at_classical_thermal_displacements_percent_of_harmonic": 16, "four_phonon_percent_of_heat_carrying_phonons_scattering": 3, "tunnelling_percent_of_conductivity": 1}, "ground_state": {"method": "r²SCAN", "program": "dft", "energy_above_hull_meV_per_atom": 0, "magnetic_order": "none"}, "notes_on_the_results": {"notes": ["The conductivity would be 3% higher without four-phonon scattering, and unchanged in the relaxation-time approximation.", "Our own correction for the longest sound waves, which phono3py's mesh samples poorly, gives 13% of the conductivity.", "By the fitted force constants, the lowest optical mode at Γ is 91 cm⁻¹, moving the atoms mostly perpendicular to c, with 51% of its kinetic energy on Sb (45% on Sb1), 28% on Pd and 20% on Hf; and the lowest mode of the waves that double the cell, at the zone-boundary point q = (0, 0, 1), is 50 cm⁻¹, moving the atoms mostly perpendicular to c, with 37% of its kinetic energy on Hf, 33% on Sb (20% on Sb2 and 13% on Sb1) and 30% on Pd. A mode can be low because its atoms are heavy, so these shares needn't show which atom is held most loosely.", "A separate calculation of its harmonic spectrum, by frozen waves, found no imaginary mode at its own wavevectors.", "The remaining notes are on the crystal's structure and ground state.", "Without spin–orbit coupling, a narrow gap in r²SCAN of a compound of Sb, Te, Hg or Tl can be too wide as well as too narrow."]}, "run_times": {"this_property": ["Drawing of randomly displaced supercells: 1 s on 4 vCPUs (AMD EPYC).", "r²SCAN single point, 118 runs: from 9 s (33 atoms, 12 k-points) to 64 s (55 atoms, 12 k-points) on 16 vCPUs, summing to 51 min.", "r²SCAN single point, 12 runs (33 atoms, 9 k-points): 24 to 51 s each on 4 vCPUs, summing to 7.8 min.", "r²SCAN DFPT permittivity and Born charges with their ground state (11 atoms, 5×5×5 k-mesh, further k-points of its own for the field's response): 59 s on 16 vCPUs (Intel Xeon).", "phono3py and FourPhonon, phonon Boltzmann transport with three-phonon scattering and randomly sampled four-phonon processes, after a fit of force constants to given forces (11 atoms, 810 three-phonon q-points): 2.8 min on 16 vCPUs (Intel Xeon).", "Together these used 15 vCPU-hours."]}}